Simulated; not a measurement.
{"reaction": "[MoOF₅]⁻ + HF ⇌ [MoF₆(OH)]⁻", "what": "Exchange of hydroxide, oxide or water for HF, to give Mo(VI) with 6 × fluoride, at a net charge of −1", "ligand": {"name": "fluoride", "as_a_neutral_molecule": "HF", "SMILES_without_its_movable_protons,_and_with_its_donors_numbered": "[F-:1]"}, "about": "An equilibrium in water at 25 °C and infinite dilution, of the sort that decides what wet etches, cleans and polishes dissolve and keep in solution. A complex here has one central atom, and is given in its lowest form found, with whatever number of bound waters that has. Ions and ligands are crossed to fill series, so many of these species would really precipitate, polymerise or react further, or form too slowly to be seen, and none of that is considered.", "series": ["Exchange of hydroxide, oxide or water for HF, to give M(VI) with 6 × fluoride, at a net charge of −1", "Exchange of hydroxide, oxide or water for L, with a charge of 0, to give Mo(VI) with 6 × L, at a net charge of −1", "Exchange of hydroxide, oxide or water for HF, to give Mo(VI) with n × fluoride, at a net charge of −1", "Exchange of hydroxide, oxide or water for HF, to give Mo(VI) with 6 × fluoride, at a net charge of q"], "method": {"solvent": "There are two models of the water, both inside a continuum. The fuller one gives each solute 12 explicit outer waters, beyond any that are bound to its centre. The other has no outer waters. The continuum has no hydrogen bonds, and hydrates small or highly charged ions too weakly, so without outer waters a reaction that neutralises charge is often too favourable by many powers of ten.", "structures": "The learned potential OrbMol-v2, with a cheap continuum and corrections from DFT, searched the number of bound waters, the donors, the protons' places, the shape and the conformation. The lowest forms were then relaxed in B3LYP-D4 by PySCF, in C-PCM water with SMD's radii, with def2-SVP on H to F, def2-TZVP on heavier atoms (less the main groups' f functions), and diffuse functions on N, chalcogens and halogens. They were ranked by their free energy in ωB97M-V, the main method, less 8 kJ/mol for each bound water, which is our estimate of its gain from outer waters. The lowest was given outer waters, as were any close second and any likely form with one or two more bound waters, which may last only among outer ones. The lowest of those was then taken, by that method and the potential's vibrations, or by DFT's own where those were in doubt. It's used in every method. The model with no outer waters uses the form from which that cluster was begun, which needn't be its own lowest. Except under its clusters, a species is described below as it is with no outer waters.", "outer_waters": "The learned potential searched about 250 arrangements of the outer waters on that form, and B3LYP-D4 relaxed the whole of the likeliest cluster in which the solute keeps its protons and ligands. Its vibrations are from one-sided differences of DFT's forces, less the potential's estimate of their anharmonic error. A solute X has the chemical potential of X(H₂O)₁₂, less that of (H₂O)₁₂ at a twelfth of the liquid's concentration. One minimum so stands for the liquid's many arrangements. Bound waters may come off as it relaxes, which leaves more than 12 outer ones, and those further ones are subtracted at water's own chemical potential. The solute's conformation isn't searched again among the waters, so it may keep an inner hydrogen bond that they would really open. A free ligand, or an ion with only water's ligands, usually has the mean of two or three independent searches. Any CCSD(T) value with outer waters is ωB97M-V's, plus what CCSD(T) changes in the reaction without them, in which each proton is for this counted as H₃O⁺ less H₂O. There is none if a species has another form among the waters.", "free_energies": "All methods share the terms for nuclear motion: a rigid rotor with B3LYP-D4's unscaled harmonic vibrations, from differences of its forces, with Grimme's free-rotor entropy for modes under about 100 cm⁻¹. Small imaginary wavenumbers, which waters' nearly free turns often give, count as real. The terms include the spin's multiplicity and the symmetry number, which for a complex and its clusters is that of its donors on the nearest ideal polyhedron, halved if it's chiral and its ligand isn't. A linear complex has the whole molecule's, if that is larger. Other forms, conformers and orbital degeneracy aren't counted. Solutes are at 1 mol/L, and water is the pure liquid.", "stand_ins": "So it searched again, with a closed-shell element standing in for the centre, for the forms and outer waters of [MoOF₅]⁻, and for the forms and outer waters of [MoF₆(OH)]⁻. DFT relaxed both results with the real element, and the second was taken if it was clearly lower or a new form.", "energies": "Final energies are single points by PySCF, in the def2-TZVPD basis with density fitting, in SMD's continuum of water at 25 °C, with SMD18's radii for Br and I and at least 2 Å for each metal. Elements past Kr have def2's scalar-relativistic core potentials, and there is no other relativity, no spin–orbit coupling and no counterpoise correction. The second continuum is C-PCM, with 1.2 times the van der Waals radii (1.32 Å for H, and at least 2.4 Å for metals) and no surface tensions. The values in a vacuum are on the same structures. There most ions with two or more negative charges don't bind their last electrons, which only the basis holds in. CCSD(T) is a composite estimate of its basis limit in a vacuum, with ωB97M-V's solvation energy added: Hartree–Fock in quadruple zeta, MP2's correlation extrapolated from triple and quadruple zeta (both by PySCF), and Psi4's DLPNO-CCSD(T) less its local MP2 in triple zeta, with its normal cut-offs, but for a tight one on pairs and looser ones on triples. The bases are jun-cc-pV(n+d)Z for H, B to F and Al to Cl, cc-pwCVnZ for the d block, and aug-cc-pwCVnZ less its highest diffuse shell for the heavier p block, with core potentials from Cu on. The d block's outer cores and the heavier p block's d shells are correlated, and other cores are frozen. On 14 small reactions of ours, the local approximation was 0.014 eV (0.6% of their mean size) from canonical CCSD(T) on average, and at most 0.04 eV (3%), and bound every complex a little too weakly. The local approximation can err more for a metal's oxo ions than for other species. On seven such reactions it was within 0.04 eV of canonical CCSD(T) for four, and off by 1.0, 2.2 and 2.3 powers of ten for the rest, the last being for HMnO₄'s pKa with no outer waters, which it puts at −2.0 against the canonical −4.3 (about 50% off). ", "water": "With outer waters, a water molecule's chemical potential is the step from (H₂O)₁₂ to (H₂O)₁₃, by the means of about 16 searches of each. Without them, it's that of one molecule in the continuum, at 55.34 mol/L.", "properties": "Charges, spins and Wiberg's bond orders are of ωB97M-V's orbitals in SMD, in intrinsic atomic orbitals that are built on the free atoms' Hartree–Fock orbitals. The frontier levels are that calculation's too, where the lowest empty one is often a diffuse state, and the dipole is about the centre of mass.", "tests": "Of 464 species that were searched again with twice the starts, 13 came out over 14 kJ/mol lower with outer waters, which is 2.5 powers of ten in a constant, and 13 as much higher. The largest fall was 25 kJ/mol. Of 925 searches of outer waters on ions that had several, 1 ended over 25 kJ/mol above their middle one, or the lower of two. Such a stray is left out, but wouldn't be noticed in a complex with a ligand, which nearly always has only one. In 189 reactions with no outer waters, ωB97M-V/def2-QZVPPD was 2.9 kJ/mol from the main method on average (4.2% of their free energies' mean size). In 189 reactions with no outer waters, ωB97M-V by Psi4 was 0.9 kJ/mol from the main method on average (1.3% of their free energies' mean size).", "runs": "The runs below include those on rival forms, whose warnings needn't apply to the forms that are used."}, "no_value_with_outer_waters": "No cluster of [MoF₆(OH)]⁻ lasted in DFT: in 5 attempts, a hydroxide or hydronium ion split off.", "results": [{"model": "with no outer waters", "equation": "[MoOF₅]⁻ + HF ⇌ [MoF₆(OH)]⁻", "known_error": "We found too few measured constants of this sort to check it. As a rough guide, this is the check of our binding constants. Against 553 binding constants that were measured, or follow from measured constants, ωB97M-V's values with no outer waters were 9.3 powers of ten off on average (185% of their mean size), with a mean error of +9.3.", "log₁₀ K of exchange": {"ωB97M-V": -19.7, "PBE0-D3(BJ)": -19.5, "r²SCAN-D4": -14.7, "LC-ωPBE-D3(BJ)": -21.2, "CCSD(T)": -26.7}, "agreement": "The 5 methods agree in sign, and span 12.0, or 61% of ωB97M-V's value. They share the structures and the model of the water, whose errors aren't in that spread.", "in_another_continuum": {"ωB97M-V in C-PCM": -20.8}}], "free_energy's_parts_kJ_per_mol": {"ωB97M-V energy in a vacuum": 71.9, "ωB97M-V SMD solvation": -3.4, "B3LYP-D4 nuclear motion, with spin and symmetry": 43.7, "total with no outer waters": 112.2}, "species": [{"species": "[MoOF₅]⁻", "spin": "singlet", "coordination_number": 6, "shape": "octahedral", "opposite_each_other": ["F and F", "F and F", "F and O"], "bonds_to_the_centre": [{"donor": "F", "B3LYP-D4_lengths_Å": [1.888, 1.888, 1.889, 1.889, 1.995], "ωB97M-V_bond_orders": [0.67, 0.67, 0.67, 0.67, 0.44]}, {"donor": "O", "B3LYP-D4_lengths_Å": [1.682], "ωB97M-V_bond_orders": [1.9]}], "ωB97M-V_charges_e": {"Mo": 2.18, "F, on average": -0.54, "O": -0.47}, "ωB97M-V_levels_eV": {"highest filled": -12.56, "lowest empty": -1.786}, "ωB97M-V_dipole_D": 2.85, "ωB97M-V_SMD_solvation_energy_kJ_per_mol": -203.5, "CCSD_T1_diagnostic": 0.0236, "B3LYP-D4_zero_point_energy_kJ_per_mol": 34.9, "symmetry_number": 4, "searched": {"relaxations by the learned potential": 528, "constitutions ranked by DFT": 13, "forms that DFT began to relax": 13}, "forms_compared_with_outer_waters": {"about": "Each is from its own search, and as DFT left it. Their free energies are by ωB97M-V and the learned potential's vibrations, and are unsure by about 10 kJ/mol. ", "forms": [{"form": "[MoOF₅]⁻", "spin": "singlet", "shape": "octahedral", "donors": {"F": 5, "O": 1}, "free_energy_kJ_per_mol": 0}, {"form": "[MoOF₅(H₂O)]⁻", "spin": "singlet", "shape": "pentagonal bipyramidal", "donors": {"F": 5, "O": 1, "H₂O": 1}, "free_energy_kJ_per_mol": 25}]}, "its_clusters_with_outer_waters": [{"hydrogen_bonds_given_to_the_outer_waters": 0, "hydrogen_bonds_taken_from_them": 3, "ωB97M-V_charge_on_them_e": -0.13, "B3LYP-D4_bonds_to_the_centre_Å": {"F": [1.874, 1.876, 1.881, 1.892, 2.061], "O": [1.672]}, "ωB97M-V_chemical_potential_less_that_with_no_outer_waters_kJ_per_mol": 17.2}]}, {"species": "HF", "spin": "singlet", "most_positive_proton": {"on": "F", "ωB97M-V_charge_e": 0.511, "B3LYP-D4_bond_length_Å": 0.936}, "ωB97M-V_most_negative_donor's_charge_e": -0.51, "ωB97M-V_levels_eV": {"highest filled": -14.327, "lowest empty": 2.126}, "ωB97M-V_dipole_D": 2.17, "ωB97M-V_SMD_solvation_energy_kJ_per_mol": -17.9, "CCSD_T1_diagnostic": 0.01, "B3LYP-D4_zero_point_energy_kJ_per_mol": 23.4, "symmetry_number": 1, "searched": {"relaxations by the learned potential": 88, "constitutions ranked by DFT": 1, "forms that DFT began to relax": 1}, "its_clusters_with_outer_waters": [{"hydrogen_bonds_given_to_the_outer_waters": 1, "hydrogen_bonds_taken_from_them": 2, "ωB97M-V_charge_on_them_e": 0.17, "ωB97M-V_chemical_potential_less_that_with_no_outer_waters_kJ_per_mol": -12.1}, {"hydrogen_bonds_given_to_the_outer_waters": 1, "hydrogen_bonds_taken_from_them": 1, "ωB97M-V_charge_on_them_e": 0.16, "ωB97M-V_chemical_potential_less_that_with_no_outer_waters_kJ_per_mol": -9.1}, {"hydrogen_bonds_given_to_the_outer_waters": 1, "hydrogen_bonds_taken_from_them": 2, "ωB97M-V_charge_on_them_e": 0.17, "ωB97M-V_chemical_potential_less_that_with_no_outer_waters_kJ_per_mol": -8.6}]}, {"species": "[MoF₆(OH)]⁻", "spin": "singlet", "coordination_number": 7, "shape": "capped octahedral", "opposite_each_other": ["F and OH"], "bonds_to_the_centre": [{"donor": "F", "B3LYP-D4_lengths_Å": [1.896, 1.896, 1.91, 1.916, 1.938, 1.939], "ωB97M-V_bond_orders": [0.69, 0.69, 0.67, 0.64, 0.61, 0.61]}, {"donor": "OH", "B3LYP-D4_lengths_Å": [1.865], "ωB97M-V_bond_orders": [1.04]}], "ωB97M-V_charges_e": {"Mo": 2.3, "F, on average": -0.51, "OH": -0.22}, "most_positive_proton": {"on": "O", "ωB97M-V_charge_e": 0.433, "B3LYP-D4_bond_length_Å": 0.976}, "ωB97M-V_levels_eV": {"highest filled": -12.186, "lowest empty": -1.833}, "ωB97M-V_dipole_D": 3.57, "ωB97M-V_SMD_solvation_energy_kJ_per_mol": -224.8, "CCSD_T1_diagnostic": 0.0231, "B3LYP-D4_zero_point_energy_kJ_per_mol": 71.8, "symmetry_number": 1, "searched": {"relaxations by the learned potential": 528, "constitutions ranked by DFT": 8, "forms that DFT began to relax": 9}, "B3LYP-D4_harmonic_wavenumbers_cm⁻¹": "72 75 227 281 291 295 322 330 340 398 401 465 466 497 547 578 592 607 689 832 3703", "B3LYP-D4_atoms_Å": "Mo 0.000 0.000 0.000; F -0.473 -1.832 0.264; F -0.611 1.688 0.730; F -1.871 -0.063 -0.298; F 1.173 -0.968 -1.131; F -0.141 1.024 -1.613; F 1.645 1.022 0.103; O 0.422 -0.268 1.797; H 0.787 0.484 2.301"}], "run_times": ["a search by a learned potential (OrbMol-v2, with a cheap continuum), with single points by B3LYP-D4 in C-PCM water in PySCF, 4 runs (2 to 12 atoms): 18 to 117 s each on 8 vCPUs (AMD EPYC).", "relaxation of the likeliest forms by B3LYP-D4 in C-PCM water, in PySCF, 5 runs (9 to 10 atoms): 47 to 294 s each on 8 vCPUs (AMD EPYC, Intel Xeon).", "a search by a learned potential (OrbMol-v2, with a cheap continuum), with single points and forces by B3LYP-D4 in C-PCM water in PySCF, 2 runs (10 to 12 atoms): 87 to 122 s each on 8 vCPUs (AMD EPYC).", "a search by a learned potential (OrbMol-v2, with a cheap continuum and a closed-shell stand-in for the centre), with single points and forces by B3LYP-D4 in C-PCM water in PySCF, 2 runs (9 to 13 atoms): 118 to 164 s each on 8 vCPUs (AMD EPYC).", "relaxation of the likeliest forms by B3LYP-D4 in C-PCM water, in PySCF, 2 runs (2 to 3 atoms): 16 to 17 s each on 4 vCPUs (AMD EPYC).", "vibrations by B3LYP-D4 in C-PCM water, in PySCF, 4 runs (2 to 9 atoms): 5 to 220 s each on 4 vCPUs (AMD EPYC).", "def2-TZVPD single points in PySCF, in four functionals in SMD water, and in ωB97M-V also in C-PCM and a vacuum, 4 runs (2 to 9 atoms): 9 to 222 s each on 4 vCPUs (AMD EPYC).", "a search for forms with more bound waters by a learned potential (OrbMol-v2, with a cheap continuum), with single points by B3LYP-D4 in C-PCM water in PySCF (10 atoms): 28 s on 8 vCPUs (Intel Xeon).", "a search of outer waters by a learned potential (OrbMol-v2, with a cheap continuum), 6 runs (38 to 46 atoms): 374 to 867 s each on 32 vCPUs (AMD EPYC, Intel Xeon).", "relaxation with outer waters by B3LYP-D4 in C-PCM water, in PySCF, 9 runs (38 to 46 atoms): 313 to 1,404 s each on 16 vCPUs (AMD EPYC, Intel Xeon).", "a search of outer waters by a learned potential (OrbMol-v2, with a cheap continuum), with a closed-shell stand-in for the centre, 3 runs (43 to 46 atoms): 519 to 1,173 s each on 32 vCPUs (AMD EPYC, Intel Xeon).", "def2-TZVPD single points in PySCF, in three functionals in SMD water, 2 runs (43 to 46 atoms): 1,013 to 1,176 s each on 16 vCPUs (AMD EPYC, Intel Xeon).", "vibrations with outer waters by B3LYP-D4 in C-PCM water, in PySCF, 4 runs (38 to 43 atoms): 856 to 2,334 s each on 32 vCPUs (AMD EPYC).", "def2-TZVPD single points in PySCF, in three functionals in SMD water, 3 runs (38 atoms): 551 to 857 s each on 8 vCPUs (AMD EPYC, Intel Xeon)."]}